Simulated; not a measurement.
{"formula": "MgCoO3", "space_group": "Pnma", "property": "Bader charges", "method": {"name": "r²SCAN+U (U = 2.3 eV on Co), with Bader's analysis of the density", "program": "our DFT code", "known_error": "In our tests on over 100 crystals, our DFT code's and VASP's mean charges of an element differed by 0.01 e in the median, and by about 0.3 e at most, in perchlorates, where our DFT code's match a calculation with all the electrons."}, "notes": ["A Bader charge is not an oxidation state: in a salt it's usually smaller, and in an alloy it also counts how the atoms share the space.", "Our own script averages the atoms' charges, and gives any maximum of the density on a bond between two like atoms of a non-metal or metalloid to those atoms.", "The remaining notes are on the crystal's structure and ground state.", "In our tests on oxides, the gap in r²SCAN with a U missed measured ones by 0.5 eV on average, and was about as often too wide as too narrow.", "r²SCAN+U can choose the wrong magnetic order, or give one to a crystal that really has none."], "values": {"mean_charges_e": {"Mg": 1.77, "Co": 1.67, "O": -1.15}, "mean_basin_volumes_Å3": {"Mg": 4.5, "Co": 6.7, "O": 10.9}}, "structure": {"cell": {"a": 5.125, "b": 7.069, "c": 4.855}, "sites": [["Mg", "4c", 0.0719, 0.25, 0.4782], ["Co", "4a", 0, 0, 0], ["O", "4c", 0.448, 0.25, 0.6272], ["O", "8d", 0.1894, 0.5655, 0.6907]], "relaxed_in": "r²SCAN+U (U = 2.3 eV on Co)", "starting_structure": "a calculated one from the Alexandria database"}, "ground_state": {"method": "r²SCAN+U", "program": "our DFT code", "energy_above_hull_meV_per_atom": 170, "magnetic_order": "ferromagnetic"}, "notes_on_the_results": {"notes": ["The remaining notes are on the crystal's structure and ground state.", "Another structure of this formula, one from the Materials Project in space group P-1, lies 72 meV per atom below the crystal."]}, "run_times": {"this_property": ["Our DFT code, r²SCAN+U single point with Bader charges (20 atoms, 216 k-points, spin-polarised): 38 s on 16 vCPUs (AMD EPYC)."]}}